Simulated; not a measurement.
{"formula": "KNaPbS2", "space_group": "C2/m", "property": "refractive index and optical absorption", "method": {"name": "r²SCAN+rVV10 by independent particles, moved to HSE06's gap, without excitons, local fields, phonons or spin–orbit coupling", "program": "dft", "known_error": "In our tests on 54 crystals with direct gaps over 1.2 eV, it missed the refractive index measured below the gap by 3% on average, while Abbe numbers were about a quarter too high, and absorption near the edge was often only half the measured."}, "notes": ["Local fields would lower the index and the absorption most for light polarised perpendicular to its layers. In our tests on four layered semiconductors, that index less the one within the layers was 0.2 to 0.6 too high, so a large birefringence may be half the real one, and a small one many times too small or of the wrong sign. If p, d or f levels of Pb form a band edge, spin–orbit coupling mixes them, which can brighten a weak or forbidden transition, though not one that parity forbids, and can shrink the spread between polarisations.", "The onsets share the error of HSE06's gap. In our tests on 56 compounds of Tl, Pb or Bi, HSE06 without spin–orbit coupling missed the measured gap by 0.5 eV on average, and was usually too wide.", "Coordinates of k are in the reciprocal axes of the conventional cell.", "The remaining notes are on the crystal's structure and ground state.", "Without spin–orbit coupling, the gap in r²SCAN+rVV10 of a compound of Pb, Bi or Po can be far wider than the real one, as it is in PbTe and Bi₂Te₃.", "With spin–orbit coupling a gap in r²SCAN+rVV10 is usually too narrow, so it needn't be nearer the real one than the gap without."], "caution": "Some of these results are doubtful; see the notes after them.", "values": {"refractive_index_at_long_wavelengths": 2.18, "electronic_permittivity": 4.77, "refractive_index_at_589_nm": 2.36, "refractive_index_at_589_nm_by_polarisation": {"at 41° from a": 2.24, "along b": 2.38, "at 40° from c": 2.44}, "birefringence_at_long_wavelengths": 0.136, "birefringence_at_589_nm": 0.197, "abbe_number": null, "onset_of_direct_absorption_at_1_per_μm_eV": 2.54, "onset_above_band_gap_eV": 0.21, "onset_of_direct_absorption_at_10_per_μm_eV": 3.2, "direct_absorption_at_589_nm_per_μm": 0, "efficiency_of_an_ideal_solar_cell_0.5_μm_thick_by_direct_absorption_percent": 9.7}, "structure": {"cell": {"a": 15.203, "b": 4.464, "c": 8.833, "beta": 89.27}, "sites": [["K", "4i", 0.1887, 0, 0.1839], ["Na", "4i", 0.1919, 0, 0.5673], ["Pb", "4i", 0.4524, 0, 0.2647], ["S", "4i", 0.1415, 0, 0.8499], ["S", "4i", 0.3728, 0, 0.5425]], "relaxed_in": "r²SCAN+rVV10", "starting_structure": "a calculated one from the Alexandria database"}, "ground_state": {"method": "r²SCAN+rVV10", "program": "dft", "energy_above_hull_meV_per_atom": 110, "magnetic_order": "none"}, "notes_on_the_results": {"notes": ["Every transition is moved up by 0.42 eV, which makes the least direct gap 2.50 eV, as in HSE06. The band gap in HSE06 is 2.33 eV, and without phonons nothing is absorbed between the two.", "The transition across r²SCAN+rVV10's least direct gap, at the zone-boundary point k = (1, 0, 0), is weak: its Kane energy 2|p|²/m is 0.67 eV, as a mean over polarisations. The first transition at that point whose mean Kane energy is 1 eV or more lies 0.72 eV higher.", "Some polarisation reaches 1 per μm at 2.50 eV, and at 3.04 eV all of them do, a spread of 0.54 eV. The first polarisation lies at 14° from a and the last at 27° from c, 77° apart.", "Up to 10 eV, the mean ε₂, smoothed by 0.1 eV, has a peak of 8.8 at 5.3 eV.", "The mean index rises by 0.2005 from 656 to 486 nm, for an Abbe number of 6.8, which doesn't count, since the crystal absorbs at or near those wavelengths.", "Sunlight (AM1.5G) offers 8.5 mA/cm² above the band gap of 2.33 eV, of which a film 500 nm thick on a mirror, with no reflection at its front, absorbs 5.2 by direct transitions. With only the radiative loss of a perfect absorber with that gap, a film's efficiency would be 9.7%.", "Spin–orbit coupling, which is left out, narrows the least direct gap by 0.17 eV, and may move the onsets by as much."]}, "run_times": {"this_property": ["HSE06 single point with band energies (10 atoms, 30 k-points, bands at 6 k-points): 18 s on 16 vCPUs (Intel Xeon).", "r²SCAN+rVV10 single point with independent-particle optics (10 atoms, 60 k-points, 30-point k-mesh for the optics, 97 bands, k·p interpolation between the k-points): 64 s on 4 vCPUs (Intel Xeon).", "r²SCAN+rVV10 single point with independent-particle optics (10 atoms, 60 k-points, 1 k-point for the optics, 20 empty bands): 44 s on 4 vCPUs (Intel Xeon).", "Together these used 12 vCPU-minutes."]}}